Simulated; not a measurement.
{"formula": "Ba2Zn3Al", "space_group": "Fmmm", "property": "optical response and colour of a metal", "method": {"name": "r²SCAN", "program": "dft", "known_error": "In our tests on 21 metals, its reflectance near 633 nm missed the measured one by 4 percentage points in the median, but by 19 to 28 in copper, TiN and AuAl₂, and in an earlier test by 38 in VN."}, "notes": ["The spectrum is that of independent particles, without local fields or spin–orbit coupling. The free electrons' damping isn't calculated, but taken as 0.1 eV. The transitions between bands are smeared by 0.1 eV, and their lifetimes, which would smooth peaks and dips, are left out.", "A reflectance is a flat surface's at normal incidence, and the colour is that of its mirror reflection in daylight. They and ε are means over polarisations. The film is free-standing and has that mean ε, and the sunlight is AM1.5G. The sphere is far smaller than the wavelength, and a value for a range is a mean over photon energy.", "The lowest plasmon is taken as the first energy at which ε₁ rises through zero with an ε₂ under 2, or under 5 if that zero is sharp. The strongest peak of energy loss can lie far higher. Over 8 eV ε₁ often grazes zero, so the plasmon can be many eV wide, and another zero could have counted. Its energy hasn't been tested against measurement."], "caution": "The crystal's structure or ground state is in some doubt; see the notes after the results.", "values": {"unscreened_plasma_energy_of_free_electrons_eV": 3.53, "least_unscreened_plasma_energy_over_polarisations_eV": 2.42, "polarisation_of_plasmon_and_onset": "along b", "lowest_plasmon_eV": 9.35, "interband_onset_eV": null, "reflectance_percent": {"450 nm": 39, "550 nm": 60, "633 nm": 64, "650 nm": 65}, "permittivity_at_633_nm": {"ε1": -8.8, "ε2": 7.7}, "interband_ε2": {"0.5 eV": 64, "0.75 eV": 35, "1 eV": 31, "1.25 eV": 27, "1.5 eV": 17, "2 eV": 7.1, "3 eV": 6.1, "5 eV": 5.1}, "plasmonic_quality_−ε1/ε2_at_633_nm": 1.1, "colour_CIELAB": {"L*": 81, "a*": -2, "b*": 19, "C*": 20}, "sunlight_absorbed_by_an_opaque_piece_percent": 38, "daylight_through_a_10_nm_film_percent": 52, "width_of_hyperbolic_range_eV": 0.0, "absorption_of_a_small_sphere_in_water_um2_per_um3": {"400 to 700 nm": 32, "700 to 1350 nm": 6.1}, "mean_interband_ε2_from_800_to_2500_nm": 32}, "structure": {"cell": {"a": 10.103, "b": 8.988, "c": 15.543}, "sites": [["Ba", "8f", 0.25, 0.25, 0.25], ["Ba", "8g", 0.2349, 0, 0], ["Zn", "8i", 0, 0, 0.1688], ["Zn", "16m", 0, 0.2536, 0.0829], ["Al", "8i", 0, 0, 0.3357]], "relaxed_in": "r²SCAN", "starting_structure": "a guess, made by putting other elements into a known structure and scaling its cell"}, "ground_state": {"method": "r²SCAN", "program": "dft", "energy_above_hull_meV_per_atom": 61, "magnetic_order": "none"}, "notes_on_the_results": {"notes": ["The free electrons' plasma energy is 3.53 eV (2.4 along a, 4.1 along b and 3.9 along c). The plasmon is given for light polarised along b, where the crystal conducts best. With the transitions between bands, the lowest plasmon lies at 9.35 eV, where that polarisation's ε₁ rises through zero and ε₂, with the free electrons' part, is 0.50.", "Up to 8 eV, the mean ε₂ of the transitions between bands has a local peak of 6.2 at 3.9 eV. For light polarised along b, the ε₂ of the transitions between bands is already over 1 at 0.3 eV, the lowest energy that is looked at, so no onset is given. A clear window, in which it stays under 1 just above the plasmon, is looked for only where the plasmon lies under 5 eV.", "At 633 nm, by axis, ε is 0.07 + 7.4i along a, −13 + 7.9i along b and −13 + 7.9i along c. Depending on the polarisation, it reflects 37% along a, 78% along b and 77% along c, a contrast of 41 points.", "Between 0.5 and 5 eV, a small sphere of it in water absorbs with its most prominent peak at 2.52 eV, where its cross-section for each volume is 48 μm² per μm³ and ε is −4.3 + 4.4i for the polarisation that absorbs most. By 5 eV that cross-section has risen further, to 100. The sphere's plasmon needs ε₁ near −3.5 and a small ε₂.", "From 1.95 eV to 4.76 eV, ε₁ is negative for one polarisation and positive for another, and that is the widest of several such stretches. But to count as hyperbolic it has to be larger in size than ε₂ in both, and no such range is 0.05 eV wide. Within that stretch it comes nearest at 2.62 eV, where ε is 2.8 + 4.1i along a, −3.5 + 5.1i along b and −3.1 + 5.1i along c.", "The remaining notes are on the crystal's structure and ground state.", "The crystal's relaxation moved far from the starting structure.", "Another structure of this formula, one from Alexandria in space group Cm, lies 30 meV per atom below the crystal."]}, "run_times": {"this_property": ["r²SCAN single point with independent-particle optics (12 atoms, 189 k-points, 176 bands, k·p interpolation between the k-points): 3.7 min on 4 vCPUs (Intel Xeon)."]}}